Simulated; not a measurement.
{"material": "GaN/In₀.₁₂₅Al₀.₁₂₅Ga₀.₇₅N on GaN(0001)", "family": "junctions of wurtzite nitrides and oxides", "design": {"substrate": "GaN", "face": "0001", "first": "GaN", "second": "In0.125Al0.125Ga0.75N"}, "junction": "GaN/In₀.₁₂₅Al₀.₁₂₅Ga₀.₇₅N on GaN(0001)", "substrate": "GaN", "face": "0001", "method": "VASP 6.6.1, with our DFT code for larger cells. Each layer is strained to the substrate's lattice and relaxed in r²SCAN+rVV10. Its band edges are HSE06's, plus the shift that spin–orbit coupling gives the valence edge in r²SCAN. A superlattice of the two, relaxed in r²SCAN, lines them up. An alloy's conduction edge is the centre of its lowest unfolded valley. For the second layer, our DFT code then relaxed the small cell and several random ones of 256 atoms in r²SCAN+rVV10, under the same strain, and calculated their levels in HSE06. The random cells' mean edges take the place of the small cell's. They are lined up with that cell by the mean potential at their atoms. The two programs' energies are matched at the small cell's highest filled and lowest empty levels, and our DFT code's unfolded weights are scaled to match VASP's in the small cell. The superlattice, the spin–orbit shift and the structures that are shown are the small cell's.", "check_against_measurements": {"summary": "Against ten measured wurtzite junctions, all with GaN or ZnO as one side, changes in the barrier for holes were worse than predicting none. That comes from ScAlN on GaN, which missed a second-hand value (Jin et al., 2020, as quoted by Lonergan et al., 2026) by 0.79 eV. Our DFT code gives the same barrier within 0.01, and the cause is unchecked. Scandium was left out of these rules after that was seen. The other nine missed by 0.07 on average, where their measured barriers average only 0.11 and none is over 0.25, so they miss the bar too. Of four barriers for electrons, two came out at about half the measured value, and one at over twice it. Larger barriers are unchecked, and the gaps weren't scored.", "properties": {"barrier for electrons": {"bar": "missed, with only four measured junctions against the six needed, which were 0.18 eV off on barriers that average 0.33", "least_change_taken_as_resolved": "0.35 eV"}, "barrier for holes": {"bar": "missed, with an error in a change of 0.25 eV, or 0.09 without one junction with scandium, where predicting no change has 0.17 and the bar is half of that", "least_change_taken_as_resolved": "0.35 eV"}}, "failed": {"barrier for holes, counting one junction with scandium, which was then left out of the family": "an error in a change of 0.25 eV, against a bar of 0.09 and 0.17 for predicting no change"}}, "limits": "The atoms are at rest and the interfaces abrupt. Each layer is taken as coherent and uniform, whether or not it could be grown so. This method's gaps are mostly too small, by up to about 0.3 eV in cubic III–V compounds, 0.5 in cubic II–VI ones and 0.9 in ZnO, so it can close a narrow gap that is really open. On this polar face the layers' polarisation gives them fields. The barriers are the steps at the interfaces, without those. The random cells' standard errors are only from the scatter between them, and their edges aren't known to have converged with their size. The line-up is the mean over two cuts of the alloy's cell, of which the first is shown. The check against measurements was made without the larger cells, so it doesn't test that step.", "definition": "A barrier is the step in energy that a carrier meets in passing from the first layer into the second, as the mean of the superlattice's two interfaces. For electrons it is the second layer's conduction edge less the first's, and for holes the first layer's valence edge less the second's.", "barriers_eV": {"HSE06": {"electrons": -0.209, "holes": -0.026}, "HSE06 with spin–orbit coupling": {"electrons": -0.209, "holes": -0.023}}, "alignment_as_calculated": "of type I, with both carriers in the second layer, though its smaller barrier is near enough to zero for the method's error to change the type", "fields_along_0001_in_the_superlattices_layers_MV_per_cm": [0.4, -0.9], "first_layer": {"material": "GaN", "cell": "four atoms", "unstrained_a_by_Vegards_law_A": 3.182, "mean_strain_in_plane_percent": 0.0, "strain_along_growth_axis_percent": -0.0, "mean_tensile_stress_in_plane_GPa": 0.0, "mean_bond_lengths_A": {"Ga–N": 1.947}, "band_gap_eV": {"HSE06": 3.224, "HSE06 with spin–orbit coupling": 3.223}, "HSE06_valleys_above_conduction_edge_eV": {"Γ": [-0.0], "U": [2.18, 2.18, 2.18], "K": [3.11], "M": [3.15, 3.15, 3.15]}, "r2SCAN_splitting_of_top_two_valence_bands_eV": 0.004, "structure_before_relaxing": {"cell_A": [[3.182, 0.0, 0.0], [-1.591, 2.756, 0.0], [0.0, 0.0, 5.181]], "symbols": ["Ga", "N", "Ga", "N"], "positions_A": [[0.0, 1.837, 1.295], [0.0, 1.837, 3.238], [1.591, 0.919, 3.886], [1.591, 0.919, 0.648]]}, "structure_after_relaxing": {"cell_A": [[3.182, 0.0, 0.0], [-1.591, 2.756, 0.0], [0.0, 0.0, 5.181]], "symbols": ["Ga", "N", "Ga", "N"], "positions_A": [[0.0, 1.837, 1.291], [0.0, 1.837, 3.243], [1.591, 0.919, 3.881], [1.591, 0.919, 0.652]]}}, "second_layer": {"material": "In0.125Al0.125Ga0.75N", "cell": "one special quasirandom structure of 32 atoms, and 6 random cells of 256 for its edges", "unstrained_a_by_Vegards_law_A": 3.217, "mean_strain_in_plane_percent": -1.09, "strain_along_growth_axis_percent": 0.68, "mean_tensile_stress_in_plane_GPa": -4.8, "mean_bond_lengths_A": {"Al–N": 1.897, "Ga–N": 1.946, "In–N": 2.09}, "band_gap_eV": {"HSE06": 2.989, "HSE06 with spin–orbit coupling": 2.99}, "standard_errors_of_the_random_cells_mean_eV": {"valence_edge": 0.007, "conduction_edge": 0.002, "gap": 0.008}, "small_cells_HSE06_valleys_above_its_own_conduction_edge_eV": {"Γ": [0.0], "U": [2.18, 2.21, 2.2], "K": [3.02], "M": [3.27, 3.26, 3.31]}, "small_cells_r2SCAN_splitting_of_top_two_valence_bands_by_strain_and_its_low_symmetry_eV": 0.035, "small_cells_own_highest_level_above_the_valence_edge_eV": 0.068, "structure_before_relaxing": {"cell_A": [[6.364, 0.0, 0.0], [-3.182, 5.511, 0.0], [0.0, 0.0, 10.511]], "symbols": ["In", "N", "Al", "N", "Ga", "N", "Ga", "N", "Al", "N", "Ga", "N", "Ga", "N", "Ga", "N", "Ga", "N", "Ga", "N", "Ga", "N", "In", "N", "Ga", "N", "Ga", "N", "Ga", "N", "Ga", "N"], "positions_A": [[0.0, 1.837, 1.314], [0.0, 1.837, 3.285], [1.591, 0.919, 3.942], [1.591, 0.919, 0.657], [0.0, 1.837, 6.569], [0.0, 1.837, 8.54], [1.591, 0.919, 9.197], [1.591, 0.919, 5.912], [-1.591, 4.593, 1.314], [-1.591, 4.593, 3.285], [0.0, 3.674, 3.942], [0.0, 3.674, 0.657], [-1.591, 4.593, 6.569], [-1.591, 4.593, 8.54], [0.0, 3.674, 9.197], [0.0, 3.674, 5.912], [3.182, 1.837, 1.314], [3.182, 1.837, 3.285], [4.773, 0.919, 3.942], [4.773, 0.919, 0.657], [3.182, 1.837, 6.569], [3.182, 1.837, 8.54], [4.773, 0.919, 9.197], [4.773, 0.919, 5.912], [1.591, 4.593, 1.314], [1.591, 4.593, 3.285], [3.182, 3.674, 3.942], [3.182, 3.674, 0.657], [1.591, 4.593, 6.569], [1.591, 4.593, 8.54], [3.182, 3.674, 9.197], [3.182, 3.674, 5.912]]}, "structure_after_relaxing": {"cell_A": [[6.364, 0.0, 0.0], [-3.182, 5.511, 0.0], [0.0, 0.0, 10.513]], "symbols": ["In", "N", "Al", "N", "Ga", "N", "Ga", "N", "Al", "N", "Ga", "N", "Ga", "N", "Ga", "N", "Ga", "N", "Ga", "N", "Ga", "N", "In", "N", "Ga", "N", "Ga", "N", "Ga", "N", "Ga", "N"], "positions_A": [[0.032, 1.855, 1.386], [0.032, 1.817, 3.498], [1.598, 0.896, 3.974], [1.685, 0.83, 0.604], [0.026, 1.839, 6.524], [0.102, 1.893, 8.477], [1.607, 0.919, 9.166], [1.603, 0.894, 5.861], [-1.58, 4.604, 1.295], [-1.59, 4.639, 3.227], [-0.02, 3.696, 3.978], [-0.034, 3.801, 0.609], [-1.596, 4.592, 6.568], [-1.6, 4.589, 8.524], [0.007, 3.686, 9.165], [-0.01, 3.688, 5.917], [3.159, 1.836, 1.359], [3.131, 1.817, 3.328], [4.75, 0.907, 3.985], [4.682, 0.872, 0.774], [3.162, 1.849, 6.531], [3.086, 1.905, 8.462], [4.765, 0.918, 9.189], [4.767, 0.911, 5.944], [1.579, 4.578, 1.347], [1.581, 4.582, 3.306], [3.193, 3.681, 3.924], [3.215, 3.692, 0.686], [1.601, 4.569, 6.544], [1.605, 4.478, 8.474], [3.179, 3.67, 9.205], [3.196, 3.68, 5.873]]}}, "superlattice_before_relaxing": {"cell_A": [[6.364, 0.0, 0.0], [-3.182, 5.511, 0.0], [0.0, 0.0, 31.313]], "symbols": ["Ga", "N", "Ga", "N", "Ga", "N", "Ga", "N", "Ga", "N", "Ga", "N", "Ga", "N", "Ga", "N", "Ga", "N", "Ga", "N", "Ga", "N", "Ga", "N", "Ga", "N", "Ga", "N", "Ga", "N", "Ga", "N", "Ga", "N", "Ga", "N", "Ga", "N", "Ga", "N", "Ga", "N", "Ga", "N", "Ga", "N", "Ga", "N", "In", "N", "Al", "N", "Ga", "N", "Ga", "N", "Al", "N", "Ga", "N", "Ga", "N", "Ga", "N", "Ga", "N", "Ga", "N", "Ga", "N", "In", "N", "Ga", "N", "Ga", "N", "Ga", "N", "Ga", "N", "In", "N", "Al", "N", "Al", "N", "Ga", "N", "Ga", "N", "Ga", "N", "Ga", "N", "Ga", "N"], "positions_A": [[0.0, 1.837, 1.291], [-0.0, 1.837, 3.243], [1.591, 0.919, 3.881], [1.591, 0.919, 0.652], [0.0, 1.837, 6.471], [-0.0, 1.837, 8.423], [1.591, 0.919, 9.062], [1.591, 0.919, 5.833], [0.0, 1.837, 11.652], [-0.0, 1.837, 13.604], [1.591, 0.919, 14.243], [1.591, 0.919, 11.014], [-1.591, 4.593, 1.291], [-1.591, 4.593, 3.243], [-0.0, 3.674, 3.881], [0.0, 3.674, 0.652], [-1.591, 4.593, 6.471], [-1.591, 4.593, 8.423], [-0.0, 3.674, 9.062], [0.0, 3.674, 5.833], [-1.591, 4.593, 11.652], [-1.591, 4.593, 13.604], [-0.0, 3.674, 14.243], [0.0, 3.674, 11.014], [3.182, 1.837, 1.291], [3.182, 1.837, 3.243], [4.773, 0.919, 3.881], [4.773, 0.919, 0.652], [3.182, 1.837, 6.471], [3.182, 1.837, 8.423], [4.773, 0.919, 9.062], [4.773, 0.919, 5.833], [3.182, 1.837, 11.652], [3.182, 1.837, 13.604], [4.773, 0.919, 14.243], [4.773, 0.919, 11.014], [1.591, 4.593, 1.291], [1.591, 4.593, 3.243], [3.182, 3.674, 3.881], [3.182, 3.674, 0.652], [1.591, 4.593, 6.471], [1.591, 4.593, 8.423], [3.182, 3.674, 9.062], [3.182, 3.674, 5.833], [1.591, 4.593, 11.652], [1.591, 4.593, 13.604], [3.182, 3.674, 14.243], [3.182, 3.674, 11.014], [0.032, 1.855, 16.929], [0.032, 1.817, 19.041], [1.598, 0.896, 19.516], [1.685, 0.83, 16.146], [0.026, 1.839, 22.067], [0.102, 1.893, 24.019], [1.607, 0.919, 24.709], [1.603, 0.894, 21.403], [-1.58, 4.604, 16.837], [-1.59, 4.639, 18.77], [-0.02, 3.696, 19.52], [-0.034, 3.801, 16.152], [-1.596, 4.592, 22.111], [-1.6, 4.589, 24.066], [0.007, 3.686, 24.707], [-0.01, 3.688, 21.459], [3.159, 1.836, 16.901], [3.131, 1.817, 18.871], [4.75, 0.907, 19.528], [4.682, 0.872, 16.317], [3.162, 1.849, 22.073], [3.086, 1.905, 24.004], [4.765, 0.918, 24.732], [4.767, 0.911, 21.487], [1.579, 4.578, 16.889], [1.581, 4.582, 18.848], [3.193, 3.681, 19.466], [3.215, 3.692, 16.229], [1.601, 4.569, 22.086], [1.605, 4.478, 24.016], [3.179, 3.67, 24.747], [3.196, 3.68, 21.416], [0.032, 1.855, 27.442], [0.032, 1.817, 29.554], [1.598, 0.896, 30.029], [1.685, 0.83, 26.66], [-1.58, 4.604, 27.351], [-1.59, 4.639, 29.283], [-0.02, 3.696, 30.034], [-0.034, 3.801, 26.665], [3.159, 1.836, 27.415], [3.131, 1.817, 29.384], [4.75, 0.907, 30.041], [4.682, 0.872, 26.83], [1.579, 4.578, 27.403], [1.581, 4.582, 29.362], [3.193, 3.681, 29.98], [3.215, 3.692, 26.742]]}, "superlattice_after_relaxing": {"cell_A": [[6.364, 0.0, 0.0], [-3.182, 5.511, 0.0], [0.0, 0.0, 31.313]], "symbols": ["Ga", "N", "Ga", "N", "Ga", "N", "Ga", "N", "Ga", "N", "Ga", "N", "Ga", "N", "Ga", "N", "Ga", "N", "Ga", "N", "Ga", "N", "Ga", "N", "Ga", "N", "Ga", "N", "Ga", "N", "Ga", "N", "Ga", "N", "Ga", "N", "Ga", "N", "Ga", "N", "Ga", "N", "Ga", "N", "Ga", "N", "Ga", "N", "In", "N", "Al", "N", "Ga", "N", "Ga", "N", "Al", "N", "Ga", "N", "Ga", "N", "Ga", "N", "Ga", "N", "Ga", "N", "Ga", "N", "In", "N", "Ga", "N", "Ga", "N", "Ga", "N", "Ga", "N", "In", "N", "Al", "N", "Al", "N", "Ga", "N", "Ga", "N", "Ga", "N", "Ga", "N", "Ga", "N"], "positions_A": [[0.005, 1.824, 1.263], [0.001, 1.829, 3.224], [1.587, 0.915, 3.883], [1.6, 0.896, 0.609], [-0.003, 1.834, 6.476], [-0.002, 1.836, 8.428], [1.589, 0.919, 9.071], [1.589, 0.916, 5.835], [0.0, 1.84, 11.678], [-0.0, 1.842, 13.643], [1.606, 0.91, 14.252], [1.588, 0.922, 11.025], [-1.597, 4.589, 1.302], [-1.596, 4.588, 3.249], [-0.002, 3.664, 3.877], [-0.008, 3.68, 0.665], [-1.591, 4.59, 6.475], [-1.591, 4.593, 8.428], [-0.001, 3.673, 9.072], [-0.002, 3.67, 5.831], [-1.596, 4.592, 11.656], [-1.6, 4.592, 13.601], [-0.006, 3.698, 14.257], [-0.0, 3.674, 11.025], [3.173, 1.829, 1.285], [3.177, 1.833, 3.238], [4.772, 0.915, 3.874], [4.76, 0.905, 0.659], [3.181, 1.832, 6.476], [3.181, 1.835, 8.429], [4.773, 0.919, 9.074], [4.772, 0.916, 5.829], [3.179, 1.845, 11.659], [3.179, 1.852, 13.609], [4.755, 0.915, 14.243], [4.774, 0.921, 11.029], [1.592, 4.584, 1.296], [1.591, 4.585, 3.245], [3.179, 3.667, 3.888], [3.184, 3.67, 0.636], [1.588, 4.591, 6.473], [1.588, 4.594, 8.427], [3.18, 3.674, 9.063], [3.18, 3.67, 5.839], [1.594, 4.591, 11.663], [1.598, 4.589, 13.614], [3.185, 3.679, 14.282], [3.18, 3.677, 11.011], [0.001, 1.84, 16.908], [0.034, 1.821, 19.026], [1.605, 0.905, 19.505], [1.68, 0.828, 16.189], [0.032, 1.846, 22.065], [0.106, 1.896, 24.02], [1.611, 0.919, 24.706], [1.608, 0.903, 21.396], [-1.582, 4.607, 16.87], [-1.587, 4.644, 18.787], [-0.01, 3.702, 19.508], [-0.04, 3.803, 16.198], [-1.592, 4.598, 22.099], [-1.596, 4.592, 24.058], [0.009, 3.69, 24.704], [-0.002, 3.692, 21.451], [3.175, 1.829, 16.88], [3.147, 1.817, 18.857], [4.758, 0.916, 19.535], [4.674, 0.871, 16.173], [3.166, 1.855, 22.072], [3.09, 1.907, 24.004], [4.769, 0.92, 24.73], [4.773, 0.918, 21.492], [1.58, 4.602, 16.869], [1.588, 4.602, 18.834], [3.193, 3.685, 19.456], [3.218, 3.698, 16.261], [1.605, 4.573, 22.083], [1.608, 4.481, 24.015], [3.184, 3.673, 24.741], [3.198, 3.683, 21.409], [0.036, 1.856, 27.438], [0.032, 1.814, 29.551], [1.597, 0.896, 30.031], [1.686, 0.827, 26.659], [-1.58, 4.603, 27.352], [-1.594, 4.635, 29.291], [-0.018, 3.691, 30.034], [-0.035, 3.801, 26.665], [3.159, 1.836, 27.411], [3.127, 1.815, 29.381], [4.747, 0.903, 30.023], [4.683, 0.871, 26.832], [1.582, 4.576, 27.399], [1.581, 4.575, 29.358], [3.187, 3.675, 29.989], [3.218, 3.692, 26.739]]}, "run_times": ["r²SCAN+rVV10 relaxation of the 32-atom cell in our DFT code (32 atoms): 22 s on 16 vCPUs (AMD EPYC).", "HSE06 levels of the 32-atom cell in our DFT code (32 atoms): 30 s on 16 vCPUs (AMD EPYC).", "r²SCAN+rVV10 relaxation of a random cell of 256 atoms in our DFT code, 6 runs (256 atoms): 197 to 238 s each on 32 vCPUs (AMD EPYC, Intel Xeon).", "HSE06 levels of a random cell of 256 atoms in our DFT code, 6 runs (256 atoms): 15 to 24 s each on one H200."]}